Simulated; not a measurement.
{"formula": "Bi2Se2S", "space_group": "R3m", "property": "point defect", "of": {"defect": "Se vacancy", "site": ["Se", "3a", 0, 0, 0.3876]}, "method": {"name": "r²SCAN+rVV10 supercell at one k-point, searched from several starting structures in PBEsol, corrected for its size, and set against HSE06's band edges", "program": "VASP 6.6.1, with our DFT code for the band edges and the permittivity, and pydefect 0.10.1 for the correction", "known_error": "Seven anion vacancies' levels were 0.6 eV from measured ones on average; formation energies were 0.5 eV off for Schottky and Frenkel pairs, nearly all in halides, and a like calculation of neutral oxygen vacancies was 0.8 eV off."}, "notes": ["The remaining notes are on the crystal's structure and ground state.", "The ground state's two gaps alone don't show whether spin–orbit coupling has inverted the bands.", "Without spin–orbit coupling, the gap in r²SCAN+rVV10 of a compound of Pb, Bi or Po can be far wider than the real one, as it is in PbTe and Bi₂Te₃.", "With spin–orbit coupling a gap in r²SCAN+rVV10 is usually too narrow, unless the bands are inverted, so it needn't be nearer the real one than the gap without."], "caution": "Some of these results are doubtful; see the notes after them.", "structure": {"cell": {"a": 4.104, "c": 28.899}, "sites": [["Bi", "3a", 0, 0, 0], ["Bi", "3a", 0, 0, 0.1981], ["Se", "3a", 0, 0, 0.3876], ["Se", "3a", 0, 0, 0.5985], ["S", "3a", 0, 0, 0.8168]], "relaxed_in": "r²SCAN+rVV10", "starting_structure": "a calculated one from the Open Quantum Materials Database"}, "values": {"host_band_gap_eV": 1.11, "stable_charges": [2, 0], "further_charges_may_be_stable": true, "transition_levels": [{"charges": "+2/0", "above_valence_band_eV": 0.81, "below_conduction_band_eV": 0.3}], "formation_energy_with_fermi_level_at_valence_band_top_eV": {"+2": -0.56, "+1": 0.37, "0": 1.07}, "formation_energy_with_fermi_level_in_mid_gap_eV": 0.56, "growth_for_these_energies": {"favours_the_defect": "most", "chemical_potentials_from_elements_at_0_K_eV": {"Se": -0.73}, "in_equilibrium_with": ["the phases into which the crystal would decompose, in its place", "elemental Bi", "solid Bi₂Se₃ from the Materials Project"]}, "opposite_growth": {"chemical_potentials_from_elements_at_0_K_eV": {"Se": 0.0}, "in_equilibrium_with": ["the phases into which the crystal would decompose, in its place", "elemental Se"], "adds_to_formation_energy_eV": 0.73}, "capture_of_a_carrier": {"charge_before": 0, "captures": "hole", "zero_phonon_line_eV": 0.7, "relaxation_energy_eV": 0.35, "mean_phonon_energy_meV": 11, "huang_rhys_factor": 33.2, "classical_barrier_to_nonradiative_capture_eV": 0.09, "emission_peak_if_radiative_eV": 0.35, "emission_width_at_300_K_eV": 0.32}}, "ground_state": {"method": "r²SCAN+rVV10", "program": "our DFT code", "energy_above_hull_meV_per_atom": 23, "magnetic_order": "none"}, "notes_on_the_results": {"notes": ["Charges from +2 to 0 were calculated, in a supercell of 50 atoms whose images lie 10.9 Å apart. There, at one mean-value k-point, away from Γ, VASP relaxed eight defect structures with PBEsol, and then, with r²SCAN+rVV10, the best at each charge that the defect held. A relaxation stops, often at its first step in the second functional, once it is predicted to gain under 4 meV more in the first or 8 meV in the second, and that gain is counted. One that runs out of steps may have up to 50 meV left. The size correction (after Kumagai and Oba) uses a static permittivity of 13 to 83 by axis. Of two sites it is on the one that is lowest at a charge of +2, by 0.42 eV in PBEsol. Its other charges were started only there, and on another site its levels may differ.", "Aligned by the mean electrostatic potential, HSE06's valence-band top lies 0.19 eV below r²SCAN+rVV10's, and its conduction-band bottom 0.06 eV above r²SCAN+rVV10's, whose gap is 0.87 eV with the supercell's settings. These values leave out spin–orbit coupling, which narrows the ground state's gap by 0.65 eV. Unless it is said below, a deep level stays put while those edges move, so its depth changes by that edge's shift.", "The level (+2/0) takes more than one electron at once (negative U), and there the charge +1 lies 0.12 eV higher.", "At a charge of +2, its 3 nearest Bi (at first 2.84 Å away) move about 0.15 Å outwards. At a charge of 0, its 3 nearest Bi (at first 2.84 Å away) move about 0.15 Å inwards.", "These energies put the crystal 21 meV per atom above its competing phases of other formulas, which is within the functional's error, so it is taken as level with them, which narrows the chemical potentials' range or fixes them.", "At a charge of 0 the defect can capture a hole from the valence-band top, which frees 0.70 eV. The atoms then move, by 5.1 amu^½ Å in mass-weighted distance, and give 0.35 eV to phonons, so the emission peaks at 0.35 eV. Of that relaxation, 0.08 eV is the correction for the cell's size, mostly for the ions' polarisation beyond it. The motion and its forces are only those within the cell. By the forces that set off that motion, the phonons' mean energy is 11 meV, and so the Huang–Rhys factor is 33. That makes the band 0.14 eV wide at half its height in the cold, and 0.32 eV at 300 K. The two states' parabolas cross 0.09 eV up, which is the classical barrier to capture without light. Any error in HSE06's gap passes into these energies. This capture is at the level (+1/0), 0.70 eV above the valence-band top and 0.41 eV below the conduction-band bottom. That isn't among the levels above, since the state at a charge of +1 misses being stable by 0.12 eV where it comes nearest. In that state, with one unpaired electron and 63% of the atoms' spin on three Bi and two Se, its 3 nearest Bi (at first 2.84 Å away) move by under 0.05 Å on average. Stiff modes rule the phonons' mean energy, so the Huang–Rhys factor is a lower bound. In our tests in GaN, this method's emission peaks were 0.15 to 0.9 eV too low.", "No run was made at a negative charge, since the search stops where PBEsol shows no level of the defect's own for more electrons, so such a state isn't ruled out.", "With the Fermi level less than 0.28 eV above the valence-band top its energy is below zero, so it would form until it had pushed the Fermi level back.", "The remaining notes are on the crystal's structure and ground state.", "The crystal lies 23 meV per atom above another structure of this formula, one built by analogy with a form of Bi₂Te₂S, in space group R-3m."]}, "run_times": {"this_property": ["Our DFT code, r²SCAN single point, 2 runs (5 atoms): 7 s (100 k-points) and 9 s (338 k-points) on 4 vCPUs (AMD EPYC).", "Our DFT code, r²SCAN single point with band energies, 2 runs (5 atoms, 200 k-points): 10 s (bands at 7 k-points) and 19 s (bands at 104 k-points) on 4 vCPUs (AMD EPYC).", "Our DFT code, HSE06 single point with band energies (5 atoms, 121 k-points, bands at 5 k-points): 90 s on 16 vCPUs (AMD EPYC).", "Our DFT code, r²SCAN single point with band energies (5 atoms, 144 k-points, bands at 4 k-points): 7 s on 4 vCPUs (AMD EPYC).", "Our DFT code, r²SCAN DFPT Γ-point phonons, permittivity and Born charges with their ground state (5 atoms, 200 k-points, 675-point k-mesh for the density and further k-points of its own for the field's response): 69 s on 16 vCPUs (AMD EPYC).", "pydefect, finite-size charge corrections, 9 runs: 2 to 3 s each on 4 vCPUs, summing to 24 s.", "Its runs, timed or not, include those on the perfect crystal, and any on an element, but not those behind its hull of competing phases."]}}